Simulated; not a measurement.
{"formula": "CoRh2Pt9", "space_group": "P4/mmm", "property": "orbital make-up of the electronic states", "method": {"name": "r²SCAN, with Löwdin's projections of the states", "program": "our DFT code", "known_error": "In our tests on 61 crystals, our DFT code and VASP agreed within 0.05 eV on a centre and 1 point on a share nine times in ten, but another choice of orbitals often changes a share by 10 to 60% of itself, and typically moves a centre by 0.1 eV, or by 0.3 for an early metal's d and 0.7 for a metal's p."}, "notes": ["Our DFT code projects the states on free atoms' orbitals, made orthogonal by Löwdin's method, and our own script averages over energy, so counts and shares are approximate.", "A shell's centre is the mean energy of the middle 80% of its filled states, over all its element's atoms, and its marks are the means around their 10% and 90% points. Its count includes its share of the bonds, so a formally empty shell has one too.", "Energies are from the Fermi level, and states are counted down to −12 eV. A shell may have gaps between its marks, so its centre is a mean and needn't be a level. Weight in a distant band can pull a mark far out, and the centre too.", "Densities of states are of both spins, and are converged to about 5%, except beside narrow peaks and in dips. Those at the Fermi level are averaged over about 0.1 eV, so beside a steep edge they take in its tail.", "The rest of the states lies in shells that aren't named, such as most elements' outer s, or in no orbital, as between the atoms. Most metals' empty p shells aren't projected on, so their neighbours' counts and shares take in part of that weight.", "These states are calculated without spin–orbit coupling, which would split Pt 5d.", "The remaining notes are on the crystal's structure and ground state.", "r²SCAN puts the magnetic metals Cr, Fe and Co too low in energy beside many of their compounds, so one that has been made can seem unstable, most of all where that element is among its competing phases.", "r²SCAN can give a metal moments that are too large, or that the real one lacks, and can choose the wrong order."], "values": {"filled_shells": {"Co 3d": {"electrons_per_atom": 7.5, "centre_eV": -2.83, "lower_mark_eV": -5.2, "upper_mark_eV": -0.7}, "Rh 4d": {"electrons_per_atom": 8.2, "centre_eV": -2.62, "lower_mark_eV": -5.8, "upper_mark_eV": -0.4}, "Pt 5d": {"electrons_per_atom": 8.9, "centre_eV": -3.64, "lower_mark_eV": -6.2, "upper_mark_eV": -0.9}}, "states_at_the_fermi_level_per_eV_per_atom": 1.3, "mean_states_per_eV_per_atom_in_ranges_from_the_fermi_level": {"−1.5 to 0 eV": 1.23, "−0.3 to 0 eV": 1.28, "0 to 0.3 eV": 1.29, "0 to 1.5 eV": 0.71}, "shares_at_the_fermi_level_percent": {"Pt 5d": 67, "Rh 4d": 24, "Co 3d": 4, "the rest": 4}, "states_at_the_fermi_level_per_eV_per_atom_of_its_element": {"Co 3d": 0.67, "Rh 4d": 1.9, "Pt 5d": 1.17}}, "structure": {"cell": {"a": 3.892, "c": 11.71}, "sites": [["Co", "1a", 0, 0, 0], ["Rh", "2g", 0, 0, 0.3366], ["Pt", "1c", 0.5, 0.5, 0], ["Pt", "2e", 0, 0.5, 0.5], ["Pt", "2h", 0.5, 0.5, 0.3291], ["Pt", "4i", 0, 0.5, 0.1629]], "relaxed_in": "r²SCAN", "starting_structure": "a calculated one from the Alexandria database"}, "ground_state": {"method": "r²SCAN", "program": "our DFT code", "energy_above_hull_meV_per_atom": 10, "magnetic_order": "antiferromagnetic"}, "notes_on_the_results": {"notes": ["Within 1.5 eV of the Fermi level the density of states, per eV and atom and averaged over about 0.1 eV, is highest (1.31) at +0.15 eV. Within 1.5 eV of the Fermi level it is lowest (0.25) at the upper end of that range."]}, "run_times": {"this_property": ["Our DFT code, r²SCAN single point with density of states, 2 runs (24 atoms, 867-point k-mesh for the density of states, spin-polarised): 99 s (243 k-points) and 2.9 min (588 k-points) on 16 vCPUs (AMD EPYC)."]}}